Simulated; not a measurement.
{"step": "CH3C(CH)CH3* → CH3C(C)CH3* + H*", "face": "Mo(110)", "about": "Part of a network of reactions for the thermal atomic layer deposition of Mo on itself. The slab was cut from the crystal at rev-vdW-DF2's lattice (a = 3.149 Å), and is 6.7 Å thick, with its lowest 50% of atoms held. In rev-vdW-DF2's tests of this slab with Cl, CO and an adatom, a finer k-mesh than the energies' moved an energy of adsorption by up to 0.03 eV (1.5%), a wider cell (where the site was the same) by 0.02 eV (0.8%), and more held layers by 0.02 eV (0.9%), where the percentages are of those energies' mean size. ", "method": "Plane-wave PAW DFT in our DFT code. rev-vdW-DF2 made the structures and vibrations, from starts that learned potentials proposed, and r²SCAN+rVV10, optB88-vdW and RPBE are single points on those structures. optB88-vdW is close kin to rev-vdW-DF2, so their agreement shows little, and RPBE has no dispersion, so it binds large fragments too weakly. A star marks what is adsorbed. Each fragment is alone in its cell on a clean face, where a film that grows is crowded and rough. Energies are electronic, with no zero-point energy unless they say so. The slab is Mo64, with its lowest 32 atoms held, in a cell of 1.12 nm² by 25 Å, with a dipole correction. Its k-mesh is 2×2 shifted for structures and 3×3 for energies, which are extrapolated from a Gaussian smearing of 0.2 eV. Each energy had a search for lower electronic states. rev-vdW-DF2's also tested for a magnet, and the other methods have spin only where it found one. Wavenumbers are with the slab held still, so by the reduced mass the stretch of a bond to one of its atoms is too low, by up to about half where that atom is much the lighter. Reactants and products are each at their lowest found, and apart, from runs that aren't among those timed here. Atoms count as bonded within 1.22 times the sum of their covalent radii plus 0.1 Å, and hollows of different stacking aren't told apart.", "search": "The learned potential PET-MAD began 18 scans and 40 guesses with the bonds half made, and refined the lowest, which it also tried at 24 other places. Another learned potential climbed from 32 copies of the lowest tops. DFT tried 3 of the lowest paths, and a lower one may exist. Moves between sites and conformers are taken to be faster than the step. One calculator jumped between all these structures, which is the likely cause of any warning on its trajectory's energy.", "known_errors": ["Against 15 barriers of small molecules on Ru, Rh, Ir and NiAl, derived from measurements (three are those of functionals that match molecular beams, one of them RPBE), the mean absolute error was 0.41 eV (46% of the mean size) in rev-vdW-DF2, 0.50 (55%) in r²SCAN+rVV10, 0.35 (39%) in optB88-vdW and 0.16 (18%) in RPBE. On average rev-vdW-DF2 put the 7 from the gas 0.56 eV (77%) too low, the 5 splittings on the surface 0.29 eV (31%) too low and the 3 recombinations 0.28 eV (22%) too high. In rev-vdW-DF2, 29 differences between them of over 0.2 eV (0.87 on average) were 58% off, and 86% had the right sign. So rev-vdW-DF2 missed our pass mark (0.2 eV and 25%, with differences under 50% off and 85% right in sign). RPBE met it. Trends between faces are barely tested. No measured case had a halogen, a precursor or a large ligand, or was on Mo or a silicide.", "A random 162 steps were searched again on PET-MAD alone, about three times as hard and from another seed. In rev-vdW-DF2 its top was over 0.1 eV lower (about 14% of a typical barrier) in 24, and that much higher in 11. Only 10 of the lower ones were converged saddles that lead to the products, and those were at most 0.5 eV lower.", "As a test of the program alone, VASP made r²SCAN+rVV10 single points on the same structures for 1099 steps of smaller fragments without spin. Its barriers differed from our DFT code's by a mean 0.004 eV (0.6% of their mean size), and by at most 0.03."], "outcome": "The top is a saddle that was converged on DFT's forces, with a negative curvature along its mode. DFT relaxations from its two sides gave the structures before and after it. Those could stop at 0.05 eV/Å, so either may be a shelf and no true minimum.", "top_above_the_reactants_eV": {"rev-vdW-DF2": 0.43, "r²SCAN+rVV10": 0.46, "optB88-vdW": 0.42, "RPBE": 0.37, "range": "0.09 eV, 21% of their mean size (0.04 eV without RPBE)"}, "reaction_energy_eV": {"rev-vdW-DF2": -0.44, "r²SCAN+rVV10": -0.5, "optB88-vdW": -0.46, "RPBE": -0.51, "range": "0.07 eV, 15% of their mean size (0.06 eV without RPBE)", "signs": "agree"}, "rates": {"about": "By transition-state theory, at kT/h over the highest in free energy of the top and the two sides, with no tunnelling, diffusion or count of equivalent paths. Where two fragments meet, a constant is per site, and is to be multiplied by both coverages. The adsorbate's atoms vibrate harmonically on a rigid slab, with imaginary modes and those under 50 cm⁻¹ raised to that, which understates the entropy of what is loosely bound.", "°C": [200, 300, 400], "forward": {"rev-vdW-DF2_zero_point_change_to_the_top_eV": -0.12, "rev-vdW-DF2_prefactor_over_the_top_at_300_°C_per_s": "3.4e+13", "log10_rate_constant_per_s": {"rev-vdW-DF2": [10.1, 10.8, 11.3], "r²SCAN+rVV10": [9.8, 10.6, 11.1], "optB88-vdW": [10.2, 10.9, 11.4], "RPBE": [10.8, 11.3, 11.7], "range": [1.0, 0.7, 0.6], "range_without_RPBE": [0.4, 0.3, 0.3]}}, "backward": {"rev-vdW-DF2_zero_point_change_to_the_top_eV": -0.03, "rev-vdW-DF2_prefactor_over_the_top_at_300_°C_per_s": "8.9e+12", "log10_rate_constant_per_s": {"rev-vdW-DF2": [4.0, 5.6, 6.7], "r²SCAN+rVV10": [3.0, 4.8, 6.1], "optB88-vdW": [3.9, 5.5, 6.7], "RPBE": [3.8, 5.5, 6.6], "range": [1.0, 0.8, 0.6], "range_without_RPBE": [1.0, 0.8, 0.6]}}}, "in_rev-vdW-DF2": {"apart": {"CH3C(CH)CH3*": "C to 3 Mo; H to 1 Mo (×2); C to 1 Mo", "CH3C(C)CH3*": "C to 3 Mo; C to 1 Mo", "H*": "H to 3 Mo"}, "along_the_path": {"before": {"eV_against_the_top_on_the_structures_mesh": -0.38, "parting_C1–H2_Å": 1.17, "bonded": "C to 3 Mo; H to 1 Mo; C to 1 Mo"}, "top": {"eV_against_the_top_on_the_structures_mesh": 0.0, "parting_C1–H2_Å": 1.67, "bonded": "C to 3 Mo; H to 1 Mo; C to 1 Mo"}, "after": {"eV_against_the_top_on_the_structures_mesh": -0.93, "parting_C1–H2_Å": 3.35, "bonded": "C to 3 Mo; H to 3 Mo; C to 1 Mo"}}, "at_the_top": {"bonds_to_the_slab_Å": {"C1–Mo(s)": [2.14, 2.17, 2.2], "H2–Mo(s)": [1.76], "C3–Mo(s)": [2.42]}, "own_bonds_Å": {"C1–C3": 1.41, "C3–C4": 1.52, "C3–C8": 1.51}, "bader_charge_e": -0.99, "bader_charges_e": {"C1": -0.73, "C3": -0.1, "C4": 0.02, "C8": 0.02}, "work_function_eV": {"clean": 4.84, "with_it": 4.45}, "d_band_centre_of_the_bonded_atoms_when_clean_eV": -0.21, "largest_move_of_a_slab_atom_Å": 0.12, "wavenumbers_cm-1": "849i 70 110 124 185 212 219 229 350 386 409 482 553 810 913 946 1010 1028 1146 1336 1338 1359 1369 1413 1420 1440 1733 2799 2888 2903 2954 2992 2993", "structure_Å": "C1 0.00 0.00 1.46; H2 -0.06 -1.64 1.79; C3 0.94 0.48 2.39; C4 0.66 1.71 3.22; H5 -0.07 2.38 2.73; H6 0.24 1.41 4.20; H7 1.59 2.28 3.42; C8 1.92 -0.47 3.04; H9 2.18 -1.34 2.41; H10 2.86 0.04 3.32; H11 1.48 -0.89 3.97; Mo(s) -1.37 0.98 0.09; Mo(s) -0.39 -1.57 0.06; Mo(s) 1.41 0.94 0.06"}}, "run_times": ["a search for a fragment's poses with the learned potential PET-MAD (75 atoms): 327 s on 16 vCPUs (AMD EPYC).", "a search for a step's saddles with the learned potential PET-MAD (75 atoms): 663 s on 16 vCPUs (AMD EPYC).", "rev-vdW-DF2 search for a saddle and its ends in our DFT code, with the learned potential PET-MAD choosing the steps, 2 runs (75 atoms): 536 to 863 s each on 16 vCPUs (AMD EPYC).", "rev-vdW-DF2 relaxation of a slab in our DFT code (64 atoms): 29 s on 16 vCPUs (AMD EPYC).", "rev-vdW-DF2 single point on a slab in our DFT code, with a search for lower electronic states, 3 runs (64 to 75 atoms): 20 to 362 s each on 16 vCPUs (AMD EPYC).", "r²SCAN+rVV10 single point on a slab in our DFT code, with a search for lower electronic states, 2 runs (64 to 75 atoms): 166 to 210 s each on 16 vCPUs (AMD EPYC).", "optB88-vdW single point on a slab in our DFT code, with a search for lower electronic states, 2 runs (64 to 75 atoms): 41 to 52 s each on 16 vCPUs (AMD EPYC).", "RPBE single point on a slab in our DFT code, with a search for lower electronic states, 2 runs (64 to 75 atoms): 45 to 56 s each on 16 vCPUs (AMD EPYC).", "searches for saddles and their ends with a learned potential, and not DFT (75 atoms): 24 s on one shared H100.", "rev-vdW-DF2 force constants of an adsorbate by finite differences in our DFT code, 2 runs (75 atoms): 420 to 687 s each on 16 vCPUs (AMD EPYC)."]}